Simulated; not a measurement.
{"formula": "GeO2", "space_group": "I-4m2", "property": "electronic permittivity and Born charges", "method": {"name": "HSE06 perturbation theory, with the ions held, on the structure from r²SCAN", "program": "dft", "known_error": "In our tests of HSE06 on 19 crystals without moments, the electronic permittivity was typically 2% from the measured one, and at worst 35% too low."}, "notes": ["The indices and the reflectance, at normal incidence, hold well below the gap and above the vibrations, and the polarisability is by Clausius and Mossotti's relation. A single permittivity is a mean over directions, and the single index and the reflectance follow from the mean electronic permittivity. The principal indices are listed lowest first, and the birefringence is their spread.", "Tensors have x along a and y in the plane of a and b, and a Born tensor is that of the atom at its site's listed position, with a row for each direction of the field. An element's sites are numbered in the structure's order.", "The structure's stability wasn't tested in HSE06.", "The remaining notes are on the crystal's structure and ground state.", "The gap in r²SCAN is typically 20 to 30% too narrow, by our tests."], "structure": {"cell": {"a": 9.017, "c": 5.05}, "sites": [["Ge", "8g", 0.175, 0.175, 0], ["O", "8h", 0.1937, 0.6937, 0.25], ["O", "8i", 0.1967, 0, 0.1439]], "relaxed_in": "r²SCAN", "starting_structure": "a calculated one from the Alexandria database"}, "values": {"electronic_permittivity": 2.41, "refractive_index": 1.55, "principal_refractive_indices": [1.551, 1.554, 1.554], "birefringence": 0.002, "reflectance_below_the_gap": 0.047, "electronic_polarisability_Å3_per_formula_unit": 3.92, "electronic_permittivity_tensor": [[2.41, 0, 0], [0, 2.41, 0], [0, 0, 2.41]], "born_charges_e": [{"site": "Ge", "mean": 3.32, "tensor": [[3.35, 0.41, 0.39], [0.41, 3.35, -0.39], [-0.48, 0.48, 3.28]]}, {"site": "O1", "mean": -1.67, "tensor": [[-1.4, 0.43, -0.65], [0.43, -1.4, 0.65], [-0.63, 0.63, -2.2]]}, {"site": "O2", "mean": -1.65, "tensor": [[-1.06, 0, -0.11], [0, -2.82, 0], [0.02, 0, -1.08]]}]}, "measured": ["Measured on GeO2 (P42/mnm): electronic permittivity 4.4 (along c).", "Measured on GeO2 (amorphous): refractive index 1.61 (at 587.1 nm).", "Measured on GeO2 (quartz, P3121): refractive index 1.735.", "Measured on GeO2 (amorphous): refractive index 1.608 (at 589 nm, 293 K).", "Measured on GeO2 (hexagonal, P3121): size of the birefringence 0.04."], "ground_state": {"method": "r²SCAN", "program": "dft", "energy_above_hull_meV_per_atom": 86, "magnetic_order": "none"}, "notes_on_the_results": {"notes": ["The remaining notes are on the crystal's structure and ground state.", "The crystal's relaxation began in space group I-4 with 12 atoms in the primitive cell, and ended within 0.03 Å of the higher symmetry of space group I-4m2.", "The crystal lies 86 meV per atom above another structure of this formula, one from the Materials Project in space group P4_2/mnm."]}, "run_times": {"this_property": ["HSE06 single point (12 atoms, 3×3×3 k-mesh): 13 s on 16 vCPUs (AMD EPYC).", "HSE06 DFPT permittivity and Born charges with their ground state (12 atoms, 3×3×3 k-mesh, further k-points of its own for the field's response): 37 s on 16 vCPUs (AMD EPYC).", "Together these used 13 vCPU-minutes."]}}